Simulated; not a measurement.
{"fragment": "CO2", "formula": "CO2", "face": "TiN(100)", "about": "Part of a network of reactions for the thermal atomic layer deposition of TiN on itself. The slab was cut from the crystal at rev-vdW-DF2's lattice (a = 4.230 Å), and is 6.4 Å thick, with its lowest 50% of atoms held and N and Ti outermost. In rev-vdW-DF2 it had the lowest surface energy of 6 endings with the film's own formula, of 6 low-index faces that aren't polar, each in its smallest cell. In rev-vdW-DF2's tests of this slab with Cl, CO and an adatom, a finer k-mesh than the energies' moved an energy of adsorption by up to 0.03 eV (1.4%), a wider cell (where the site was the same) by 0.010 eV (0.5%), and more held layers by 0.12 eV (6.2%), where the percentages are of those energies' mean size. Its low work function can bring the program's warning of density in the vacuum, but 7.5 Å more vacuum moved the energies of NH₃, NH₂ and Br by under 0.001 eV (0.1% of their binding). Vibrations are taken on a rigid slab, so by the reduced mass the stretch of a bond to one of its N, other than H's, can be a quarter or more too low.", "method": "Plane-wave PAW DFT. rev-vdW-DF2 made the structures and vibrations, from starts that learned potentials proposed, and r²SCAN+rVV10, optB88-vdW and RPBE are single points on those structures. optB88-vdW is close kin to rev-vdW-DF2, so their agreement shows little, and RPBE has no dispersion, so it binds large fragments too weakly. A star marks what is adsorbed. Each fragment is alone in its cell on a clean face, where a film that grows is crowded and rough. Energies are electronic, with no zero-point energy unless they say so. The slab is Ti48N48, with its lowest 48 atoms held, in a cell of 1.07 nm² by 22.5 Å, with a dipole correction. Its k-mesh is 2×2 shifted for structures and 3×3 for energies, which are extrapolated from a Gaussian smearing of 0.2 eV. Each energy had a search for lower electronic states. rev-vdW-DF2's also tested for a magnet, and the other methods have spin only where it found one. Free molecules and solids were relaxed in rev-vdW-DF2 too, in cells and meshes of their own, and each method has one cutoff for them and the slab. Atoms count as bonded within 1.22 times the sum of their covalent radii plus 0.1 Å, and hollows of different stacking aren't told apart. Wavenumbers are with the slab held still, so by the reduced mass the stretch of a bond to one of its atoms is too low, by up to about half where that atom is much the lighter.", "search": "The learned potential PET-MAD relaxed 112 starts, which were made by docking it at random sites. It then tried 64 changes to the lowest. Another learned potential relaxed 144 more starts. DFT relaxed 4 of the proposed structures.", "known_errors": ["Against 9 binding energies of H, O and small molecules on Ru, Rh and Ir, derived from measurements, the mean absolute error was 0.33 eV (29% of the mean size) in rev-vdW-DF2, 0.49 (43%) in r²SCAN+rVV10, 0.33 (29%) in optB88-vdW and 0.29 (25%) in RPBE. In rev-vdW-DF2, all of them were too strong. RPBE's error is mostly that of NH₃ and two alkanes, which it binds too weakly or not at all. In rev-vdW-DF2, 7 differences between them of over 0.2 eV (0.61 on average) were 25% off, and 100% had the right sign. So rev-vdW-DF2 missed our pass mark (0.2 eV and 25%, with differences under 50% off and 85% right in sign). Trends between faces are barely tested. No measured case had a halogen, a precursor or a large ligand, or was on Mo or a compound.", "A random 75 early fragments were searched again, about three times as hard and from another seed. In rev-vdW-DF2 that found a state over 0.1 eV lower (3% of a mean formation energy) in 6 of them, by at most 0.8 eV. The larger ones among them had had about 50 to 65 starts on PET-MAD, where later ones have 112."], "adsorption_energy_eV": {"reaction": "CO2(g) → CO2*", "rev-vdW-DF2": -0.89, "r²SCAN+rVV10": -1.15, "optB88-vdW": -0.91, "RPBE": -0.04, "range": "1.11 eV, 148% of their mean size (0.26 eV without RPBE)", "signs": "agree"}, "formation_energy_eV": {"reaction": "2 H2O(g) + CH4(g) → CO2* + 4 H2(g)", "rev-vdW-DF2": 1.1, "r²SCAN+rVV10": 1.18, "optB88-vdW": 0.96, "RPBE": 1.97, "range": "1.01 eV, 78% of their mean size (0.22 eV without RPBE)", "signs": "agree"}, "desorption": {"about": "Whole, by detailed balance with an ideal gas, assuming that every collision sticks with no barrier, on 15 sites a nm². It may react sooner. The adsorbate's atoms vibrate harmonically on a rigid slab, with imaginary modes and those under 50 cm⁻¹ raised to that, which understates the entropy of what is loosely bound.", "°C": [200, 300, 400], "rev-vdW-DF2_zero_point_change_on_adsorbing_eV": 0.04, "free_energy_of_adsorption_at_10_Pa_eV": {"rev-vdW-DF2": [0.35, 0.61, 0.86], "r²SCAN+rVV10": [0.09, 0.34, 0.6], "optB88-vdW": [0.33, 0.58, 0.83]}, "log10_rate_constant_per_s": {"rev-vdW-DF2": [7.8, 9.4, 10.4], "r²SCAN+rVV10": [5.0, 7.1, 8.5], "optB88-vdW": [7.6, 9.1, 10.2], "range": [2.8, 2.3, 1.9]}, "unbound_at_this_structure_or_too_weakly_bound_for_a_rate_in": ["RPBE"]}, "in_rev-vdW-DF2": {"bonded": "O to 1 Ti (×2); C to 1 N and 2 Ti", "bonds_to_the_slab_Å": {"O1–Ti(s)": [2.22], "C2–N(s)": [1.41], "C2–Ti(s)": [2.63, 2.63], "O3–Ti(s)": [2.22]}, "own_bonds_Å": {"O1–C2": 1.28, "C2–O3": 1.28}, "bader_charge_e": -0.52, "bader_charges_e": {"O1": -1.16, "C2": 1.79, "O3": -1.16}, "work_function_eV": {"clean": 3.17, "with_it": 4.04}, "d_band_centre_of_the_bonded_atoms_when_clean_eV": 0.79, "largest_move_of_a_slab_atom_Å": 0.17, "wavenumbers_cm-1": "140 178 182 420 494 689 781 1195 1489", "poses_and_their_eV_above_it_on_the_structures_mesh": [["O to 1 Ti (×2); C to 1 N and 2 Ti", 0.0], ["O to 1 Ti (×2); C to 1 N and 2 Ti", 0.09], ["no bond to the slab", 0.53]], "structure_Å": "O1 0.00 0.00 1.91; C2 -0.22 1.14 1.36; O3 -0.45 2.27 1.91; Ti(s) 0.21 -1.05 -0.03; Ti(s) -0.66 3.32 -0.03; N(s) -0.22 1.13 -0.05"}, "run_times": ["a search for a fragment's poses with the learned potential PET-MAD (99 atoms): 552 s on 16 vCPUs (Intel Xeon).", "relaxations with a learned potential, and not DFT (99 atoms): 17 s on one shared H100.", "rev-vdW-DF2 relaxation of a slab, 5 runs (96 to 99 atoms): 72 to 153 s each on 16 vCPUs (AMD EPYC, Intel Xeon).", "rev-vdW-DF2 single point on a slab, with a search for lower electronic states, 3 runs (96 to 99 atoms): 50 to 317 s each on 16 vCPUs (AMD EPYC, Intel Xeon).", "r²SCAN+rVV10 single point on a slab, with a search for lower electronic states, 2 runs (96 to 99 atoms): 131 to 523 s each on 16 vCPUs (AMD EPYC, Intel Xeon).", "optB88-vdW single point on a slab, with a search for lower electronic states, 2 runs (96 to 99 atoms): 105 to 112 s each on 16 vCPUs (AMD EPYC, Intel Xeon).", "RPBE single point on a slab, with a search for lower electronic states, 2 runs (96 to 99 atoms): 41 to 47 s each on 16 vCPUs (AMD EPYC, Intel Xeon).", "rev-vdW-DF2 force constants of an adsorbate by finite differences in the DFT code (99 atoms): 416 s on 16 vCPUs (Intel Xeon)."]}